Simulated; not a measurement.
{"formula": "Au4SiP8", "space_group": "I4_1/a", "property": "relaxed structure and formation energy", "method": {"name": "r²SCAN", "program": "dft", "known_error": "On compounds other than oxides and halides in our tests, it missed measured formation enthalpies by 0.06 eV per atom and volumes by 1.6% on average. Its competing phases and elements may have used any of our builds. Put on one zero, their energies agreed within 0.13 meV per atom in nine of ten, but about one magnetic run in fifty ended in another state."}, "notes": ["A learned potential took the relaxation's first steps, and DFT finished it. No distortion of lower symmetry was looked for, except any that an order of spins or orbitals brings, so the crystal may be unstable against one.", "The values with spin–orbit coupling rest on a further run, with no atom moved. All the others leave it out.", "The hull is built from a list of measured and predicted phases of these elements, in the same method. Most of those were relaxed by a learned potential and then loosely by DFT, which in a few left the potential's cell as it was.", "In our tests the cohesive energies of 22 transition metals missed by 0.4 eV per atom on average, and a compound carries its elements' errors in proportion.", "A label such as P1 counts that element's sites, in the structure's order.", "The formation energy is relative to fcc Au, diamond Si and black P (measured enthalpies usually start from red P or else from white P, which lies higher).", "Our list of phases has no other structure of this formula, so none was compared."], "structure": {"origin_choice": 2, "cell": {"a": 12.94, "c": 5.897}, "sites": [["Au", "16f", 0.0341, 0.0639, 0.6949], ["Si", "4a", 0, 0.25, 0.125], ["P", "16f", 0.0936, 0.1471, 0.36], ["P", "16f", 0.1599, 0.4722, 0.0938]], "relaxed_in": "r²SCAN", "before_relaxation": {"source": "a guess, made by putting other elements into another crystal's structure, and relaxing or resizing it with learned potentials", "space_group": "I4_1/a", "origin_choice": 2, "cell": {"a": 12.962, "c": 5.902}, "sites": [["Au", "16f", 0.0367, 0.0677, 0.6858], ["Si", "4a", 0, 0.25, 0.125], ["P", "16f", 0.0976, 0.1504, 0.356], ["P", "16f", 0.1596, 0.4737, 0.0993]]}}, "values": {"formation_energy_eV_per_atom": -0.081, "energy_above_hull_meV_per_atom": 83, "cohesive_energy_eV_per_atom": 3.58, "band_gap_eV": 0.84, "gap_is_direct": false, "least_direct_gap_eV": 1.17, "density_g_per_cm3": 7.16, "volume_Å3_per_atom": 18.99, "magnetic_order": "none", "formation_energy_with_spin_orbit_eV_per_atom": -0.087, "band_gap_with_spin_orbit_eV": 0.82, "least_direct_gap_with_spin_orbit_eV": 1.14, "dimensions_of_bonding": 3, "is_polar": false, "nearest_neighbours_Å": {"P–P": 2.18, "Si–P": 2.27, "Au–P": 2.37}, "neighbours": {"Au": "4 P (3 at 2.37 to 2.43 and 1 at 3.21 Å) and 1 Au at 2.97 Å [AuP₄, with angles of 89 to 120°; 1 more P at 3.47 Å]", "Si": "4 P at 2.27 Å [SiP₄ tetrahedron, angles 105 to 112°]", "P1": "1 P at 2.18 Å, 1 Si at 2.27 Å and 3 Au (1 at 2.38, 1 at 2.43 and 1 at 3.21 Å)", "P2": "3 P (1 at 2.18 and 2 at 2.27 Å) and 1 Au at 2.37 Å"}, "shortest_distances_of_other_pairs_Å": {"Au–Si": 3.52}, "lowest_mixture_of_other_formulas": [{"formula": "Au2P3", "space_group": "C2/m", "share_of_atoms": 0.769, "formation_energy_eV_per_atom": -0.166, "structure_is_from": "the Materials Project"}, {"formula": "SiP2", "space_group": "Pbam", "share_of_atoms": 0.231, "formation_energy_eV_per_atom": -0.158, "structure_is_from": "the Materials Project"}], "energy_above_that_mixture_meV_per_atom": 83}, "notes_on_the_results": {"notes": ["Through its 4 P, Au shares an edge with 1 Au, and corners with 4 Au (Au–P–Au 96 to 157°) and 3 Si. Through its 4 P, Si shares corners with 12 Au.", "The relaxed crystal is itself among the listed phases, one built by analogy with a form of Cu₄SiP₈.", "No moments survive from a start with parallel spins.", "The band gap is indirect, from a point near k = (0.79, 0.07, 0.13) to a point near k = (0, 0, 0.43). The least direct gap lies at a point near k = (0, 0, 0.42). Here k is in the reciprocal axes of the conventional cell.", "At its size, the gap in r²SCAN is typically 20 to 40% too narrow, by our tests, and can be under half the real one."]}, "run_times": {"relaxation_and_ground_state": ["The learned potential PET-MAD, first guess at the structure, which DFT may not use (26 atoms): 19 s on 4 vCPUs (Intel Xeon).", "r²SCAN single point, 2 runs (26 atoms, 24 k-points): 11 s and 20 s (spin-polarised) on 4 vCPUs (AMD EPYC).", "r²SCAN single point, 2 runs (26 atoms): 6 s (81 k-points) and 9 s (96 k-points) on 16 vCPUs (AMD EPYC).", "r²SCAN relaxation (26 atoms, 45 k-points, 7 steps): 15 s on 16 vCPUs (AMD EPYC).", "r²SCAN single point with band energies, 3 runs (26 atoms, 48 k-points): from 10 s (bands at 17 k-points) to 24 s (bands at 73 k-points) on 16 vCPUs (AMD EPYC), summing to 52 s.", "r²SCAN+SOC single point with band energies (26 atoms, 24 k-points, bands at 12 k-points): 20 s on 16 vCPUs (AMD EPYC).", "Together these used 31 vCPU-minutes."]}}